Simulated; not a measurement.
{"formula": "BaMnSe2", "space_group": "P2_1/c", "property": "effective masses", "method": {"name": "r²SCAN+rVV10 without spin–orbit coupling or phonons, as the bare bands' conductivity masses, averaged over each edge's carriers at 300 K", "program": "The DFT code and BoltzTraP2 26.3.1"}, "notes": ["A carrier's mass is the harmonic mean over directions.", "The distance to the next band is the least at one k-point, among the states within 0.1 eV of the edge.", "The moments are held in their order, which a real crystal may have lost at 300 K. Another order, even of nearly the same energy, can halve or double a heavy mass.", "The remaining notes are on the crystal's structure and ground state.", "Without a U, the gap in r²SCAN+rVV10 of a compound with moments on an open d shell can be several times too narrow.", "r²SCAN+rVV10 can choose the wrong magnetic order, or give one to a crystal that really has none."], "caution": "Some of these results are doubtful; see the notes after them.", "structure": {"cell": {"a": 7.97, "b": 7.75, "c": 8.076, "beta": 97.3}, "sites": [["Ba", "4e", 0.1549, 0.0706, 0.2726], ["Mn", "4e", 0.4005, 0.6775, 0.1094], ["Se", "4e", 0.1064, 0.7423, 0.513], ["Se", "4e", 0.4405, 0.1528, 0.653]], "relaxed_in": "r²SCAN+rVV10", "starting_structure": "a calculated one from the Alexandria database"}, "values": {"electron_mass_mₑ": 5.4, "electron_masses_by_direction_mₑ": {"along b": 3.4, "at 13° from [10−1]": 5.7, "at 14° from [101]": 11}, "electron_density_of_states_mass_mₑ": 9.6, "effective_density_of_conduction_states_at_300_K_per_cm3": 7.4e+20, "distance_to_the_next_conduction_band_of_its_spin_eV": 0.0, "hole_mass_mₑ": 8.4, "hole_masses_by_direction_mₑ": {"along b": 5.4, "along c": 6.7, "normal to the bc plane": 46}, "hole_density_of_states_mass_mₑ": 12, "effective_density_of_valence_states_at_300_K_per_cm3": 1.1e+21, "distance_to_the_next_valence_band_of_its_spin_eV": 0.0}, "ground_state": {"method": "r²SCAN+rVV10", "program": "dft", "energy_above_hull_meV_per_atom": 88, "magnetic_order": "antiferromagnetic"}, "notes_on_the_results": {"notes": ["The magnetic cell is twice as large as the crystal's primitive cell. That folds the bands, so the next band can be the same one, brought from another wavevector.", "A check of the slopes at some points suggests that the interpolation makes the electrons about 9% too heavy."], "on_the_method": {"known_error": "We have no test on magnets or on bands as narrow as its electrons' and holes', whose masses depend strongly on the functional, and whose real carriers often hop as small polarons."}}, "run_times": {"this_property": ["r²SCAN+rVV10 single point with band energies, 9 runs (32 atoms, 40 k-points, spin-polarised): from 49 s (bands at 2 k-points) to 9.1 min (bands at 160 k-points) on 16 vCPUs, summing to 46 min.", "BoltzTraP2, band interpolation and Boltzmann transport (32 atoms, 46 bands, 659 irreducible k-points): 28 s on 4 vCPUs (AMD EPYC).", "Together these used 12 vCPU-hours."]}}